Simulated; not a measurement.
{"formula": "Tl3CeI7", "space_group": "Cm", "property": "Bader charges", "method": {"name": "r²SCAN+rVV10, with Bader's analysis of the density", "program": "our DFT code", "known_error": "In our tests on over 100 crystals, our DFT code's and VASP's mean charges of an element differed by 0.01 e in the median, and by about 0.3 e at most, in perchlorates, where our DFT code's match a calculation with all the electrons."}, "notes": ["Sites are numbered by element in the order of the structure's list, and are given only where an element's atoms differ by 0.05 e or more.", "A Bader charge is not an oxidation state: in a salt it's usually smaller, and in an alloy it also counts how the atoms share the space.", "Our own script averages the atoms' charges, and gives any maximum of the density on a bond between two like atoms of a non-metal or metalloid to those atoms.", "The values leave out spin–orbit coupling.", "The remaining notes are on the crystal's structure and ground state.", "r²SCAN leaves the 4f electron of trivalent Ce at the Fermi level, which can make an insulator a metal. A partly filled 4f shell has several states in r²SCAN, and a calculation can end in one that is up to 0.1 eV per atom above the lowest."], "caution": "The crystal's structure or ground state is in some doubt; see the notes after the results.", "structure": {"cell": {"a": 9.624, "b": 12.478, "c": 7.862, "beta": 108.57}, "sites": [["Tl", "2a", 0, 0, 0], ["Tl", "4b", 0.0924, 0.2485, 0.4622], ["Ce", "2a", 0.5073, 0, 0.9193], ["I", "2a", 0.1711, 0, 0.6586], ["I", "2a", 0.3714, 0, 0.2149], ["I", "2a", 0.6856, 0, 0.66], ["I", "4b", 0.2575, 0.3488, 0.1681], ["I", "4b", 0.4311, 0.2362, 0.7834]], "relaxed_in": "r²SCAN+rVV10", "starting_structure": "a calculated one from the Alexandria database"}, "values": {"mean_charges_e": {"Tl": 0.62, "Ce": 1.87, "I": -0.53}, "charges_of_unlike_sites_e": {"I1": -0.55, "I2": -0.53, "I3": -0.5, "I4": -0.55, "I5": -0.52}, "mean_basin_volumes_Å3": {"Tl": 33.2, "Ce": 20.8, "I": 46.7}}, "ground_state": {"method": "r²SCAN+rVV10", "program": "our DFT code", "energy_above_hull_meV_per_atom": 74, "magnetic_order": "none"}, "notes_on_the_results": {"notes": ["The remaining notes are on the crystal's structure and ground state.", "The crystal's relaxation moved far from the starting structure.", "In r²SCAN+rVV10, a gap as narrow as this crystal's is often half the real one, or less.", "Its Ce comes out tetravalent, with no moment, which is doubtful in a compound without N, O, F or Cl: in our tests Ce was trivalent in all 30 such compounds that had a gap and a measured structure, though most of their formulas ask for that. So the real crystal, if it exists, may have moments on Ce, and then a narrower gap or none, whatever the method's usual error."]}, "run_times": {"this_property": ["Our DFT code, r²SCAN+rVV10 single point with Bader charges (11 atoms, 96 k-points): 57 s on 16 vCPUs (Intel Xeon)."]}}